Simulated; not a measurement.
{"formula": "Si", "space_group": "Fd-3m", "property": "sound speeds, the Debye temperature, and rough estimates of the thermal conductivity", "method": {"name": "Christoffel's equation for sound, starting from the crystal as relaxed in r²SCAN", "program": "dft", "run_in": "r²SCAN", "by_quantity": ["Debye temperature, longitudinal speed of sound, transverse speed of sound: r²SCAN, from the elastic constants"], "in_general": "The elastic constants, from strained cells in the ground state's own method, give the speeds and the Debye temperature. Cahill's model gives the conductivity of a glass, and Slack's formula a rough one for the crystal, with no scattering calculated and the anharmonicity guessed from Poisson's ratio. In our test on 51 measured crystals, with r²SCAN's elastic constants, Slack's was typically off by a factor of 2.6, either way. The ground state's own program gives the stresses. Our own scripts fit the elastic constants to them, and apply the published formulas."}, "values": {"longitudinal_sound_speed_of_a_polycrystal_in_km/s": 9.02, "shear_sound_speed_of_a_polycrystal_in_km/s": 5.45, "Debye_mean_of_the_sound_speeds_in_km/s": 6.0, "highest_sound_speed_in_any_direction_in_km/s": 9.42, "lowest_sound_speed_in_any_direction_in_km/s": 4.79, "acoustic_impedance_of_a_polycrystal_in_MRayl": 20.9, "Debye_temperature_from_the_elastic_constants_in_K": 656, "least_lattice_thermal_conductivity_at_300_K_by_Cahill's_model_in_W/(m_K)": 1.15, "lattice_thermal_conductivity_at_300_K_by_Slack's_formula_in_W/(m_K)": 82.5}, "structure": {"origin_choice": 2, "cell": {"a": 5.444}, "sites": [["Si", "8a", 0.125, 0.125, 0.125]], "relaxed_in": "r²SCAN", "starting_structure": "a measured one from the Crystallography Open Database"}, "notes_on_the_results": {"notes": ["Sound, from the elastic constants by the DFT code's r²SCAN: in a polycrystal 9.02 km/s lengthwise and 5.45 in shear, from a bulk modulus of 96.9 GPa, a shear modulus of 68.5 GPa and a density of 2.31 g/cm³. Its acoustic impedance is 20.9 MRayl.", "The three waves' speeds in km/s are 8.52, 5.93 and 5.93 along a. Over all directions they range from 4.79 to 9.42.", "Debye temperature: 656 K, from a mean speed of 6.00 km/s, which is over the single crystal's directions and weights the slowest waves most.", "Cahill's model gives 1.15 W/(m K) at 300 K for the conductivity that its lattice would have as a glass, which is roughly the least that it could have.", "Slack's formula gives 82 W/(m K) at 300 K, for 2 atoms in the primitive cell and a Grüneisen parameter of 1.34, which is only guessed from Poisson's ratio, 0.21. No scattering of phonons was calculated."]}, "run_times": {"this_calculation": ["r²SCAN relaxation in a fixed cell for the elastic constants, 2 runs (2 atoms, 11×11×11 k-mesh, 3 steps): 6 s each on 4 vCPUs (Intel Xeon)."]}}